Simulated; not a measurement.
{"formula": "InNbO4", "space_group": "P2/c", "property": "the elastic constants, and the bulk, shear and Young's moduli", "method": {"name": "small strains, starting from the crystal as relaxed in BEEF-vdW", "program": "VASP 6.6.1", "run_in": "BEEF-vdW", "as_run": ["VASP strained the relaxed crystal, in BEEF-vdW."], "in_general": "The cell is strained slightly along each independent direction, its atoms are relaxed, and the elastic constants are read from the stresses, in the ground state's own method and magnetic order. The moduli are Hill's means for a dense polycrystal at 0 K. They say how a perfect crystal gives at first, and nothing of when it yields or breaks. Our DFT code, VASP or ABINIT gives the forces and stresses, and our own scripts fit the constants to them. Outside our DFT code they also relax the atoms, and they correct VASP's stress for its cutoff."}, "notes": ["VASP strained the relaxed crystal, in BEEF-vdW."], "values": {"bulk_modulus_in_GPa": 155, "shear_modulus_in_GPa": 58, "Young's_modulus_in_GPa": 154}, "structure": {"cell": {"a": 4.907, "b": 5.895, "c": 5.213, "beta": 91.01}, "sites": [["In", "2e", 0, 0.1821, 0.25], ["Nb", "2f", 0.5, 0.6779, 0.25], ["O", "4g", 0.2419, 0.1211, 0.5997], ["O", "4g", 0.2865, 0.3967, 0.0606]], "relaxed_in": "BEEF-vdW", "starting_structure": "a measured one from the Crystallography Open Database"}, "notes_on_the_results": {"notes": ["Elastic constants in GPa (atoms relaxed under strains of about 1%, x along a and y in the plane of a and b): C₁₁ = 233, C₁₂ = 123, C₁₃ = 129, C₂₂ = 213, C₂₃ = 96.9, C₃₃ = 259, C₄₄ = 63.0, C₅₅ = 81.9, C₆₆ = 40.8, C₁₅ = 2.3, C₂₅ = −7.0, C₃₅ = 14.9, C₄₆ = −13.6.", "A polycrystal, by Hill's mean: bulk modulus 155 GPa, shear modulus 57.8 GPa, Young's modulus 154 GPa, Poisson's ratio 0.33."]}, "run_times": {"this_calculation": ["The learned potential PET-OMat, finite-difference Hessian to precondition DFT's relaxation, 9 runs (12 atoms): 8 to 13 s each on 4 vCPUs (AMD EPYC), summing to 1.7 min.", "VASP, BEEF-vdW relaxation in a fixed cell for the elastic constants, 9 runs (12 atoms, 120 k-points): from 3.6 min (2 steps) to 21 min (4 steps) on 16 vCPUs (AMD EPYC), summing to 75 min.", "Together these used 20 vCPU-hours."]}}